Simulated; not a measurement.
{"film": "NiAl", "face": "NiAl(110)", "precursor": "NiCl2", "co_reactants": ["AlI3", "H2"], "about": "A calculated cycle of thermal atomic layer deposition (ALD), in growth on one face of the film itself, so it says nothing of nucleation on another material. Its values are calculated, and use a measurement only where they say so. The precursor and the process may never have been tried, and volatility wasn't calculated. * marks an adsorbed species, (g) a gas and (s) a solid. Formulas show which atoms are joined, and no multiple bonds.", "caveat": "In rev-vdW-DF2's tests of this slab with Cl, CO and an adatom, a finer k-mesh than the energies' moved an energy of adsorption by up to 0.02 eV (1.2%), a wider cell (where the site was the same) by 0.01 eV (1.1%), and more held layers by 0.04 eV (2.9%), where the percentages are of those energies' mean size.", "series": ["Thermal ALD on NiAl(110) with AlI3 and then H2, in which the metal's precursor changes", "Thermal ALD on NiAl(110) from NiCl2, in which the co-reactant changes", "Thermal ALD from NiCl2 and AlI3 and then H2, in which the film or its face changes"], "conditions": "NiCl2 at 10 Pa for 2 s, then AlI3 at 100 Pa for 10 s, then H2 at 100 Pa for 10 s, each followed by 5 s in vacuum. Single NiCl2 units are in equilibrium with larger molecules, which are taken to land as such units with no barrier. Single AlI3 units are in equilibrium with larger molecules, which are taken to land as such units with no barrier.", "method": {"slab": "The slab was cut from the crystal at rev-vdW-DF2's lattice (a = 2.881 Å), and is 6.2 Å thick, with its lowest 50% of atoms held and Al and Ni outermost. In rev-vdW-DF2 it had the lowest surface energy of 8 endings of 5 low-index faces that aren't polar, each in its smallest cell, at chemical potentials midway between those of the film's equilibria with its two neighbouring solids.", "dft": "Plane-wave PAW DFT in our DFT code. Each adsorbed fragment and each step was calculated alone on a slab about 11 to 14 Å wide. Learned potentials proposed poses and paths, and rev-vdW-DF2 gave the structures and the adsorbates' harmonic vibrations. r²SCAN+rVV10, optB88-vdW and RPBE are single points on those. optB88-vdW is close kin to rev-vdW-DF2, so their agreement shows little. RPBE has no dispersion, and can leave a molecule unbound on those structures, which acts as a false barrier to its landing, so its kinetics means little for bulky precursors.", "network": "The steps were listed by rule: the loss of each ligand, the scissions of small fragments, chosen transfers of H and of ligands, and the ways to volatile products. A step outside that list may be faster. A metal complex or silane that any of our cycles doses is taken only in the pose in which it lands, even where a step makes it on the face. Some have a form that is lower by 0.2 to about 2 eV, so such a step can be far too slow. The co-reactant by itself runs on all this cycle's steps, which depend on the precursor's ligands, so its own deposit, and whether growth counts as self-limited, can differ greatly between cycles on one face.", "rates": "Harmonic transition-state theory, on the adsorbates' own modes less a saddle's lowest, with those under 50 cm⁻¹ raised to that, and ideal gases with their full entropy. There's no tunnelling, and equivalent paths count once. Diffusion and a molecule's landing in its adsorbed state are assumed to have no barrier. An atom joins or leaves a solid, with no barrier, as a bare adatom. On a flat face a lone one usually lies well above the solid, so the last ligand may leave more easily at a real step or island. A metal atom can also do so with one of the face's O, as at a kink, and in a further run with one halogen. Either can give etching, which may or may not be real. Where DFT's layers of a compound film's own elements, or of Al or Zn, gather into islands, atoms also pass straight between those and the solids, which can speed etching as well as growth, though a step's values are a lone adatom's. Other atoms first have to leave theirs.", "simulation": "Our own mean-field rate equations, with 15 sites a nm² and nothing fitted to measurements, ran from the clean face for up to 100 cycles. Residues can go on building up for thousands, so even a growth that isn't marked as still changing may later fall, or stop. By-products never return, one with a metal, Si or B but no C or H leaves no faster than its vapour pressure in that functional allows (where it isn't also a reactant, and the calculated solids and 100 Pa of O2 can make it up; RPBE's is often many powers of ten above the others', and can give false etching), and the face keeps its structure. In a cycle, residues stay on top and block the face, and a solid that their chemical potentials favour is only noted. The precursor was also run by itself, on the steps that all its cycles on this face share, and once more with its metal's carbides, nitrides, oxides and phosphides free to grow and one atomic layer of the film within reach. Any carbon of its own can also become graphite, with no barrier, in a third such run, and in no other. In those three its own O, and its N except on a nitride, are crowded as its other fragments are. No other solid has a surface of its own, so the model can miss the growth of an oxide that ends a real window. The cycles ended sooner only where they repeated exactly, or were very slow to integrate. Any others are marked as still changing if their deposit varied by over 5% plus 0.005 atoms a nm² in the last 30, unless they swing. A swing's mean can depend on the time steps. The metal and each calculated compound of the film's two elements can grow, with no barrier to nucleation or to mixing, though a bare metal atom reaches a compound only through its pure solid, and one atomic layer of the earlier film can react in each cycle, or in the whole of a reactant's run by itself. Many windows rest on that depth. Bare foreign adatoms that are under 1e-20 a site name no solid, unless the face also holds islands of them, or bare carbon chains.", "crowding": "A fragment's binding weakens as in DFT's layers of it, or of one with the same two or more atoms other than H, and steeply beyond the densest, which a small cell can make too sharp for a large ligand. Any other, and NH3, is raised by the layer's spreading pressure times its van der Waals footprint, and if it's volatile by at most its binding. Any attraction in DFT's layers is left out, unless single atoms gather into islands. A gas with a calculated vapour pressure counts as volatile above 1e-4 Pa, a sharp switch that can itself start or stop the growth. Only this cycle's own layers lend their curves, so another cycle on this face may crowd the same fragment differently. A molecule that may lie on top of the layer takes almost no room, so one that evaporates slowly can pile up past a layer. A metal complex's saddle is raised as its reactants are, and any other by the mean of its two sides. There are no hydrogen bonds between unlike species, so NH3 and H2O are hindered too much. In 5678 of our rev-vdW-DF2 calculations of a fragment or a saddle in a layer of another, made after this rule was chosen, the mean rise was 0.52 eV, and 0.80 eV by this rule, whose mean error was 0.50 eV (77% of the rises' mean size). 40% of those layers were of O, CO, Cl or F, and 75% on pure metals. A full layer can jam, since a step's products need their whole size in it, which can give a false lack of growth. Growth can be very sensitive to those sizes: making one residue 7% smaller cut one cycle's a hundredfold, and giving fragments that differ only in H their own sizes, in place of one, moved some onsets by over 200 K, in several functionals alike. The model also assumes that H crowds only H, that bare metal atoms crowd only each other, that a co-reactant's own O, N, halogen, Si, B, Al or Zn species crowd only each other (but for O beside a halide or oxide precursor), and that all the rest crowd each other. In DFT's layers those groups do crowd each other. The assumption stands in for a real layer's defects and for reactions on top of it, so the groups' amounts can add up to more than a real face holds. One further run has a single group."}, "checks_against_measurements": ["This model missed our pass mark against published processes (70% of each outcome right, and temperatures within 50 K, better than guessing their median and 75% in order). So did an earlier version, whose cases guided its changes. It ran at its own doses, on flat faces, and is fitted to no case, but wasn't built blind to any. Growth counted, self-limited or not, at any temperature that the paper tried, unless one foreign solid stayed favoured. The figures are rev-vdW-DF2's. Its new cases are too few for a pass. Of 6 processes that grew the metal, it grew it in 3, but all of those are just old cases with one more dose. In 6 that grew an oxide or a nitride, it grew no metal, but nothing else either. For 7 precursors, its temperatures of decomposition were a mean 219 K from the published ones (42% of the absolute temperature; +162 K with its sign), or 120 K (23%; +40 K) if their carbon can become graphite, against 85 K for guessing their median. Many of the published ones are only upper bounds, and one is disputed. On the old cases, which are no test of the changes, it grew the metal in 19 of the 24 that did (RPBE in 4, and rev-vdW-DF2 in 2 if every adsorbate crowds every other), and wrongly in 3 of the 11 that didn't. It was off by 78 K (16%; +58 K) in 18 lowest reported temperatures of growth, against 47 K for guessing, and by 267 K (50%; +255 K) in 8 of decomposition, or 126 K (24%; +37 K) with graphite, against 86 K. Temperatures outside 50 to 650 °C count as those ends, and without graphite 9 of the 15 precursors didn't decompose below 650 °C. Most of the processes that grew the metal burn the ligands of Ru, Rh or Ir, and none confirms the model's growth from a chloride, or of a silicide or an aluminide.", "Against the tabulated enthalpies of 26 whole reactions of 12 precursors (halides, carbonyls and RuO₄), for each molecule of precursor, the mean absolute error was 1.57 eV (47% of the mean size) in rev-vdW-DF2, 1.59 (47%) in r²SCAN+rVV10, 1.94 (57%) in optB88-vdW and 1.76 (52%) in RPBE. Every one was too far uphill in every method, so the methods' spread doesn't show this error. VASP repeated three of them in all but RPBE, and was a further 0.05 to 0.36 eV uphill (2% to 13% of the error). In rev-vdW-DF2, 93 differences between them of over 0.3 eV (5.1 on average) were 15% off, and 95% had the right sign. So rev-vdW-DF2 missed our pass mark (0.5 eV and 15%). For 3 that burn two precursors' ligands, the mean absolute error was 5.53 eV (8.9% of the mean size) in rev-vdW-DF2, 4.46 (7.1%) in r²SCAN+rVV10, 5.67 (9.1%) in optB88-vdW and 4.88 (7.8%) in RPBE. So rev-vdW-DF2 missed our pass mark (the same).", "Against 15 barriers of small molecules on Ru, Rh, Ir and NiAl, derived from measurements (three are those of functionals that match molecular beams, one of them RPBE), the mean absolute error was 0.41 eV (46% of the mean size) in rev-vdW-DF2, 0.50 (55%) in r²SCAN+rVV10, 0.35 (39%) in optB88-vdW and 0.16 (18%) in RPBE. On average rev-vdW-DF2 put the 7 from the gas 0.56 eV (77%) too low, the 5 splittings on the surface 0.29 eV (31%) too low and the 3 recombinations 0.28 eV (22%) too high. In rev-vdW-DF2, 29 differences between them of over 0.2 eV (0.87 on average) were 58% off, and 86% had the right sign. So rev-vdW-DF2 missed our pass mark (0.2 eV and 25%, with differences under 50% off and 85% right in sign). RPBE met it. Trends between faces are barely tested. No measured case had a halogen, a precursor or a large ligand, or was on Mo or a silicide.", "Against 9 binding energies of H, O and small molecules on Ru, Rh and Ir, derived from measurements, the mean absolute error was 0.33 eV (29% of the mean size) in rev-vdW-DF2, 0.49 (43%) in r²SCAN+rVV10, 0.33 (29%) in optB88-vdW and 0.29 (25%) in RPBE. In rev-vdW-DF2, all of them were too strong. RPBE's error is mostly that of NH₃ and two alkanes, which it binds too weakly or not at all. In rev-vdW-DF2, 7 differences between them of over 0.2 eV (0.61 on average) were 25% off, and 100% had the right sign. So rev-vdW-DF2 missed our pass mark (0.2 eV and 25%, with differences under 50% off and 85% right in sign). Trends between faces are barely tested. No measured case had a halogen, a precursor or a large ligand, or was on Mo or a compound."], "this_network": {"fragments": 33, "steps": {"with a saddle": 37, "with no saddle on their lowest proposed path": 4, "with an estimated top": 3, "dropped, since a fragment of theirs falls apart by itself": 2}, "layers": 6}, "how_steps_are_given": "Each functional's list is the reaction energy and the barrier (electronic, in eV), and log10 of the rate constant per second at 200, 300 and 400 °C. All are for the bare face, and count from reactants that lie apart, so crowding changes them. A rate is the constant times each reactant's coverage, and a landing's is for one site at its dose's pressure. The bonds and the prefactor are rev-vdW-DF2's, and the prefactor goes with the electronic barrier at 300 °C. The lists of fastest steps rank only scissions, chosen transfers and desorption, and not additions or most other reverse steps, which may be faster.", "cycle": {"simulation": "rev-vdW-DF2's at 400 °C", "outcome": "self-limited growth; a dose converts or removes nearly all of the main solid within reach, so the amounts may depend on that assumed depth", "its last cycle's balance for each Ni atom, to two figures, without traces but with side reactions, which an endless supply of gas can make huge": "1.7 AlI3(g) + 0.99 NiCl2(g) + 0.15 H2(g) → 0.12 Ni5Al3(s) + 0.42 NiAl(s) + 0.44 AlCl3(g) + 0.43 AlClI2(g) + 0.11 Cl2(g) + 1.9 I2(g) + 0.3 HI(g)", "route": "One closed route along that cycle's net flows, for one unit of Ni5Al3. Others run beside it, so its net reaction needn't be the balance. On balance this route takes up no H2.", "net": {"reaction": "19/3 AlI3(g) + 5 NiCl2(g) → Ni5Al3(s) + 10/3 AlCl3(g) + 19/2 I2(g)", "electronic energy, and free energy at 200, 300 and 400 °C with each gas at 1 bar, in eV": {"rev-vdW-DF2": [-4.34, -3.9, -3.7], "r²SCAN+rVV10": [-1.3, -0.86, -0.76, -0.66], "optB88-vdW": [-3.59, -3.14, -3.05, -2.94], "RPBE": [-1.14, -0.69, -0.59, -0.49]}, "by_other_methods": {"about": "Enthalpy at 298 K, partly from measurement. The gases and the solid's free atoms are in each method, in Gaussians, with rev-vdW-DF2's vibrations. The atoms condense by their elements' measured enthalpies of sublimation (CRC Handbook, 2000), and a compound forms from its elements in rev-vdW-DF2. It has no spin–orbit coupling, whose lowering of a heavy atom would put deposition further downhill. No rate or simulation uses it. Against the tabulated enthalpies of 12 reductions of gaseous halides and oxides by H₂, the mean absolute error was 0.46 eV (20% of the mean size) in ωB97M-V, 0.55 (23%) in ωB97M(2) and 0.35 (15%) in CCSD(T). So ωB97M-V missed our pass mark (0.5 eV and 15%). On the 26 reactions by which the slabs' methods were checked, the mean absolute error was 0.72 eV (21% of the mean size) in ωB97M-V, 0.85 (25%) in ωB97M(2) and 0.32 (9.4%) in CCSD(T). On the 3 that burn ligands, the mean absolute error was 1.68 eV (2.7% of the mean size) in ωB97M-V, 1.68 (2.7%) in ωB97M(2) and 0.32 (2.1%) in CCSD(T) (on the 1 that gave a value). No scored case had Rh or Ir. The double hybrid ωB97M(2) can break down on Ni and Co complexes: it gives 4.0 eV for Ni(CO)4 → Ni + 4 CO, over twice CCSD(T)'s 1.9. No scored case had Co.", "enthalpy_at_25_°C_eV": {"CCSD(T)": -1.01, "ωB97M-V": -1.78, "ωB97M(2)": -0.09}}}, "doses": [{"dose": "NiCl2", "sum": "5 NiCl2(g) → 5 Ni(s) + 10 Cl*", "steps": [{"step": "NiCl2(g) → NiCl2*", "times": "5", "rev-vdW-DF2": [-3.1, 0.0, 3.4], "r²SCAN+rVV10": [0.0], "optB88-vdW": [-3.09, 0.0, 3.5], "RPBE": [-2.0, 0.0, 3.9]}, {"step": "NiCl2* → NiCl* + Cl*", "times": "5", "rev-vdW-DF2": [0.14, 0.23, 9.8, 10.2, 10.5], "r²SCAN+rVV10": [0.11, 0.2, 10.1, 10.4, 10.7], "optB88-vdW": [0.15, 0.23, 9.8, 10.2, 10.5], "RPBE": [0.25, 0.37, 8.3, 9.0, 9.5], "bonds_at_the_saddle": "Ni–Cl 2.93 Å", "log10_prefactor": 12.2}, {"step": "NiCl* → Ni* + Cl*", "times": "5", "rev-vdW-DF2": [0.4, 0.44, 8.0, 8.8, 9.4], "r²SCAN+rVV10": [0.41, 0.49, 7.5, 8.4, 9.0], "optB88-vdW": [0.42, 0.44, 8.0, 8.8, 9.4], "RPBE": [0.51, 0.51, 7.4, 8.3, 9.0], "bonds_at_the_saddle": "Ni–Cl 3.06 Å", "log10_prefactor": 12.7}, {"step": "Ni* → Ni(s)", "times": "5", "reaction_energy_eV": {"rev-vdW-DF2": -0.96, "r²SCAN+rVV10": -1.2, "optB88-vdW": -0.92, "RPBE": -0.87}}]}, {"dose": "AlI3", "sum": "5 Ni(s) + 19/3 AlI3(g) + 10 Cl* → Ni5Al3(s) + 10/3 AlCl3(g) + 19/2 I2(g)", "steps": [{"step": "AlI3(g) → AlI3*", "times": "19/3", "rev-vdW-DF2": [-2.06, 0.0, 4.6, 4.6, 4.5], "r²SCAN+rVV10": [-2.22, 0.0, 4.4, 4.6, 4.5], "optB88-vdW": [-2.06, 0.0, 4.6, 4.6, 4.5], "RPBE": [-0.83, 0.0, 4.6, 4.6, 4.5]}, {"step": "AlI3* → AlI2* + I*, with no saddle by assumption", "times": "19/3", "note": "Many starts of AlI3* fell apart as they relaxed on the learned potential PET-MAD, so the simulation lets it split and rejoin with no saddle, beside any path that has one. DFT didn't test that.", "reaction_energy_eV": {"rev-vdW-DF2": -0.26, "r²SCAN+rVV10": -0.41, "optB88-vdW": -0.18, "RPBE": -0.27}}, {"step": "AlI2* → AlI* + I*", "times": "19/3", "rev-vdW-DF2": [-0.11, 0.09, 11.2, 11.4, 11.5], "r²SCAN+rVV10": [-0.24, 0.07, 11.5, 11.6, 11.7], "optB88-vdW": [-0.03, 0.12, 10.9, 11.1, 11.3], "RPBE": [-0.08, 0.12, 11.0, 11.2, 11.3], "bonds_at_the_saddle": "Al–I 2.90 Å", "log10_prefactor": 12.2}, {"step": "AlI* + Cl* → AlClI*", "times": "10/3", "rev-vdW-DF2": [-0.44, 0.05, 12.1, 12.2, 12.3], "r²SCAN+rVV10": [-0.36, 0.11, 11.4, 11.6, 11.8], "optB88-vdW": [-0.48, 0.03, 12.3, 12.4, 12.4], "RPBE": [-0.5, 0.05, 12.1, 12.2, 12.3], "bonds_at_the_saddle": "Al–Cl 3.10 Å", "log10_prefactor": 12.6}, {"step": "AlClI* → AlCl* + I*", "times": "10/3", "rev-vdW-DF2": [-0.14, 0.28, 10.1, 10.6, 11.0], "r²SCAN+rVV10": [-0.27, 0.19, 11.0, 11.3, 11.6], "optB88-vdW": [-0.06, 9.3, 9.9, 10.4], "RPBE": [-0.06, 0.38, 9.0, 9.7, 10.2], "bonds_at_the_saddle": "Al–I 4.31 Å", "log10_prefactor": 13.1}, {"step": "AlCl* + Cl* → AlCl2*", "times": "10/3", "rev-vdW-DF2": [-0.41, 0.04, 12.1, 12.2, 12.2], "r²SCAN+rVV10": [-0.33, 0.1, 11.5, 11.7, 11.8], "optB88-vdW": [-0.46, 0.02, 12.3, 12.3, 12.4], "RPBE": [-0.5, 0.04, 12.2, 12.2, 12.3], "bonds_at_the_saddle": "Al–Cl 3.14 Å", "log10_prefactor": 12.5}, {"step": "AlCl2* + Cl* → AlCl3*", "times": "10/3", "rev-vdW-DF2": [-0.25, 0.1, 11.3, 11.5, 11.6], "r²SCAN+rVV10": [-0.15, 0.16, 10.6, 10.9, 11.1], "optB88-vdW": [-0.33, 0.07, 11.6, 11.7, 11.8], "RPBE": [0.12, 11.1, 11.3, 11.5], "bonds_at_the_saddle": "Al–Cl 2.91 Å", "log10_prefactor": 12.4}, {"step": "AlCl3* → AlCl3(g)", "times": "10/3", "rev-vdW-DF2": [1.69, 1.69, -0.9, 2.0, 4.1], "r²SCAN+rVV10": [1.83, 1.83, -2.4, 0.8, 3.0], "optB88-vdW": [1.73, 1.73, -1.4, 1.6, 3.7], "RPBE": [0.78, 0.78, 8.7, 10.0, 10.8], "log10_prefactor": 16.9}, {"step": "AlI* → Al* + I*", "times": "3", "rev-vdW-DF2": [0.5, 0.65, 5.7, 6.9, 7.7], "r²SCAN+rVV10": [0.57, 0.8, 4.0, 5.5, 6.5], "optB88-vdW": [0.56, 0.68, 5.4, 6.6, 7.5], "RPBE": [0.87, 0.96, 2.3, 4.1, 5.3], "bonds_at_the_saddle": "Al–I 2.98 Å", "log10_prefactor": 12.6}, {"step": "3 Ni(s) + Al* → Ni3Al(s)", "times": "5/3", "reaction_energy_eV": {"rev-vdW-DF2": -1.93, "r²SCAN+rVV10": -1.96, "optB88-vdW": -1.88, "RPBE": -2.0}}, {"step": "5/4 Ni3Al(s) + Al* → 3/4 Ni5Al3(s)", "times": "4/3", "reaction_energy_eV": {"rev-vdW-DF2": -1.41, "r²SCAN+rVV10": -1.49, "optB88-vdW": -1.36, "RPBE": -1.52}}, {"step": "2 I* → I2(g)", "times": "19/2", "note": "No minimum was found for I2*, whose pieces stand for it.", "rev-vdW-DF2": [3.24, 3.24, -18.4, -12.6, -8.5], "r²SCAN+rVV10": [3.71, 3.71, -23.4, -16.7, -12.0], "optB88-vdW": [3.15, 3.15, -17.5, -11.8, -7.8], "RPBE": [2.29, 2.29, -8.3, -4.2, -1.3], "log10_prefactor": 15.9}]}]}, "competing_reactions": {"fastest_steps_of_each_reactant_and_ligand": {"NiCl2*": [{"step": "NiCl2* + Al* → AlCl* + NiCl*", "rev-vdW-DF2": [-0.94, 0.08, 11.6, 11.8, 11.9], "r²SCAN+rVV10": [-1.09, 0.04, 12.0, 12.1, 12.1], "optB88-vdW": [-0.95, 0.1, 11.5, 11.6, 11.8], "RPBE": [-1.18, 0.12, 11.1, 11.4, 11.5], "bonds_at_the_saddle": "Ni–Cl 2.19 Å, Cl–Al 3.24 Å", "log10_prefactor": 12.5}, {"step": "NiCl2* → NiCl* + Cl*", "values": "as above"}, {"step": "NiCl2* + AlI2* → AlClI2* + NiCl*", "note": "In DFT further bonds parted beyond its top.", "rev-vdW-DF2": [-0.13, 8.9, 9.6, 10.0], "r²SCAN+rVV10": [-0.06, 0.49, 7.4, 8.3, 9.0], "optB88-vdW": [-0.16, 0.27, 9.8, 10.3, 10.6], "RPBE": [-0.03, 0.53, 7.0, 8.0, 8.6], "bonds_at_the_saddle": "Ni–Cl 2.39 Å, Al–Cl 3.17 Å", "log10_prefactor": 12.6}, {"step": "NiCl2* → NiCl2(g)", "rev-vdW-DF2": [3.1, 3.1, -15.6, -10.0, -6.1], "r²SCAN+rVV10": [-12.1, -7.1, -3.6], "optB88-vdW": [3.09, 3.09, -15.6, -10.0, -6.1], "RPBE": [2.0, 2.0, -4.0, -0.4, 2.1], "log10_prefactor": 17.2}], "AlI3*": [{"step": "AlI3* → AlI2* + I*", "rev-vdW-DF2": [-0.26, 0.0, 13.0, 13.1, 13.1], "r²SCAN+rVV10": [-0.41, 0.0, 13.0, 13.1, 13.1], "optB88-vdW": [-0.18, 0.0, 12.9, 12.8, 12.7], "RPBE": [-0.27, 0.0, 13.0, 13.1, 13.0], "bonds_at_the_saddle": "Al–I 4.35 Å", "log10_prefactor": 13.1}, {"step": "AlI3* + NiCl2* → AlClI3* + NiCl*", "note": "Its top isn't a converged saddle, but is held where a learned potential's was. In DFT further bonds parted beyond its top.", "rev-vdW-DF2": [-0.33, 8.5, 9.1, 9.5], "r²SCAN+rVV10": [-0.49, 0.26, 9.2, 9.7, 10.0], "optB88-vdW": [-0.22, 0.39, 7.7, 8.5, 9.0], "RPBE": [-0.07, 0.83, 4.7, 5.8], "log10_prefactor": 11.9}, {"step": "AlI3* → AlI3(g)", "rev-vdW-DF2": [2.06, 2.06, -4.2, -0.6, 1.9], "r²SCAN+rVV10": [2.22, 2.22, -5.9, -2.0, 0.7], "optB88-vdW": [2.06, 2.06, -4.2, -0.6, 1.9], "RPBE": [0.83, 0.83, 8.9, 10.2, 11.1], "log10_prefactor": 17.5}], "H2*": [{"step": "H2* → H2(g)", "rev-vdW-DF2": [0.04, 0.04, 11.8, 11.7, 11.6], "r²SCAN+rVV10": [0.04, 0.04, 11.8, 11.7, 11.6], "optB88-vdW": [0.05, 0.05, 11.6, 11.6, 11.5], "RPBE": [-0.01, 0.0, 12.3, 12.1, 11.9], "log10_prefactor": 12.0}, {"step": "H2* → 2 H*", "note": "Its top is the highest of several saddles.", "rev-vdW-DF2": [-0.57, 0.21, 8.8, 9.0, 9.2], "r²SCAN+rVV10": [-0.86, 0.01, 10.9, 10.8, 10.7], "optB88-vdW": [-0.44, 0.33, 7.5, 8.0, 8.3], "RPBE": [-0.36, 0.38, 6.9, 7.5, 7.9], "bonds_at_the_saddle": "H–H 1.26 Å", "log10_prefactor": 10.9}, {"step": "H2* + Cl* → HCl* + H*", "note": "Its top is the highest of several saddles.", "rev-vdW-DF2": [0.55, 0.84, 2.3, 3.7, 4.6], "r²SCAN+rVV10": [0.53, 0.85, 2.2, 3.6, 4.5], "optB88-vdW": [0.62, 0.93, 1.4, 2.9, 4.0], "RPBE": [0.39, 0.82, 2.6, 3.9, 4.8], "bonds_at_the_saddle": "H–H 1.41 Å, H–Cl 1.43 Å", "log10_prefactor": 11.1}]}, "the_precursor_alone": {"about": "One dose and purge of the precursor on the clean face at 400 °C, in rev-vdW-DF2's simulation.", "gases_given_off_less_taken_up_per_nm2": {"NiCl2(g)": -9.7, "Cl2(g)": 0.91, "[NiCl2]2(g)": -0.03}, "left_on_each_nm2": {"Cl*": 8.1, "Ni*": 1.6}, "doubt": "For its gases to leave at 400 °C, the model's crowding has to weaken their binding: Cl2's by at least 1.6 eV. On a real face they may stay, or react in another way.", "one_of_its_routes": "NiCl2(g) → Ni(s) + 2 Cl*", "steps": [{"step": "NiCl2(g) → NiCl2*", "values": "as above"}, {"step": "NiCl2* → NiCl* + Cl*", "values": "as above"}, {"step": "NiCl* → Ni* + Cl*", "values": "as above"}, {"step": "Ni* → Ni(s)", "values": "as above"}]}, "by_thermodynamics": {"about": "Each reactant's most favourable overall reaction by itself or with the film, whatever its rate, among the calculated solids and this network's gases, by rev-vdW-DF2's free energy at 300 °C.", "NiCl2": {"reaction": "19/6 NiAl(s) + NiCl2(g) → 5/6 Ni5Al3(s) + 2/3 AlCl3(s)", "electronic energy, and free energy at 200, 300 and 400 °C with each gas at 1 bar, in eV": {"rev-vdW-DF2": [-3.9, -2.82, -2.61, -2.4], "r²SCAN+rVV10": [-3.54, -2.46, -2.25, -2.04], "optB88-vdW": [-4.05, -2.97, -2.55], "RPBE": [-2.56, -1.48, -1.27, -1.06]}}, "AlI3": "none", "H2": "none"}, "decomposition_in_the_gas": {"method": "Single points in Gaussian bases in our DFT code, on PBE0-D3(BJ) structures, for the single steps that a search with the learned potential OrbMol-v2 found likeliest. Saddles have transition-state theory's rates, and bonds that break without one a ceiling, from rejoining at every collision. The rates are for 10 Pa of the vapour in 100 Pa of N2, and are forward ones alone, so less is lost where the products rejoin. Surfaces, chains and routes of several steps aren't counted, and can be far faster. Against 5 measured rates of silanes' and aluminium alkyls' eliminations at high pressure, the rates were off by a mean factor of 18.1 in ωB97M-V, 19.8 in PBE0-D3(BJ) and 86.0 in r²SCAN-D4. As free-energy barriers, in ωB97M-V, 8 differences between them of over 0.2 eV (0.68 on average) were 29% off, and 100% had the right sign. So ωB97M-V missed our pass mark (tenfold, with differences under 50% off and 85% right in sign). No transition metal's rate was checked, nor the slowing at low pressure. These rates aren't in the simulation.", "NiCl2": {"fastest_at_400_°C": "NiCl2 → NiCl + Cl", "doubts": ["These are the rates of the route through single NiCl2 alone, and neither the vapour's rate nor a ceiling on it: at 300 °C it's mostly oligomers, which may decompose far faster by themselves."], "log10 of the calculated channels' forward rate per second at 200, 300 and 400 °C": {"ωB97M-V": [-29.8, -21.9, -16.8], "PBE0-D3(BJ)": [-31.4, -23.2, -17.9], "r²SCAN-D4": [-35.1, -26.2, -20.6], "ωB97M(2)": [-28.6, -20.9, -16.0], "CCSD(T)": [-32.5, -24.1, -18.7]}, "notes_on_the_results": {"doubts": ["The splitting of Ni2Cl4 isn't counted as decomposition. In ωB97M-V, under 0.1% of the formula units in 10 Pa are single NiCl2 at 100 °C, and 96.7% at 400 °C. The total lacks their reactions with each other, and the oligomers' own channels."]}}, "AlI3": {"fastest_at_400_°C": "AlI3 → AlI2 + I", "log10 of a ceiling on the calculated channels' forward rate per second at 200, 300 and 400 °C": {"ωB97M-V": [-21.0, -15.3, -11.3], "PBE0-D3(BJ)": [-20.9, -15.2, -11.2], "r²SCAN-D4": [-20.4, -14.8, -10.9], "ωB97M(2)": [-22.0, -16.1, -12.0], "CCSD(T)": [-21.9, -16.1, -12.0]}, "notes_on_the_results": {"doubts": ["The splitting of Al2I6 isn't counted as decomposition. In ωB97M-V, 14.1% of the formula units in 10 Pa are single AlI3 at 100 °C, and 100% at 400 °C. The total lacks their reactions with each other, and the oligomers' own channels."]}}, "H2": {"fastest_at_400_°C": "H2 → 2 H", "log10 of a ceiling on the calculated channels' forward rate per second at 200, 300 and 400 °C": {"ωB97M-V": [-39.8, -31.6, -25.8], "PBE0-D3(BJ)": [-38.0, -30.1, -24.5], "r²SCAN-D4": [-39.4, -31.3, -25.6], "ωB97M(2)": [-39.8, -31.6, -25.8], "CCSD(T)": [-40.2, -31.9, -26.1]}}}}, "simulated_growth": {"about": "Simulated every 25 °C. Growth is the metal's atoms a nm² in the last cycle, and counts from 0.15. It's unlimited, as in chemical vapour deposition, if it's over 30 or if a dose of the precursor by itself still deposits over a quarter as much after 200 to 1,900 s of it, on the shared steps, which lack any traps or routes that this cycle's add. That deposit may then still be changing, by tenfold or more. What one reactant deposits otherwise is named at about that share, and etching is a net loss of the metal. Such rates assume an endless supply of gas. Self-limited growth needn't be saturated, since the cycle may clear the residues that stop a reactant by itself. A window is where growth is self-limited, the metal's share of the deposit is within 9 at.% of the film's, the precursor doesn't go on depositing with its residues, and no foreign solid is named. One is named only if it's favoured at the end of every dose (in unlimited growth, of the precursor's), among the elements and the incomplete set of compounds, nearly all binary, that were calculated. The face also has to hold over one atom a nm² of each of its foreign elements, even if only in whole ligands, so a solid may be favoured within a window too. Of several, the one that gains most for each of its atoms is named, though another may be more stable. Where the cycles swing, and no solid passes that test in all of them, one that passes it in over half of them is named. All four functionals put every checked deposition from a halide, a carbonyl or RuO4 too far uphill, by about half of its enthalpy's mean size, so a lack of growth, or etching, may be false even where they agree.", "doubt": "For this halide the functionals may err downhill. rev-vdW-DF2's enthalpy of NiCl2(g) → Ni(s) + Cl2(g) at 25 °C is 0.29 eV, 63% under CCSD(T)'s 0.78 (which uses the metal's measured sublimation), and optB88-vdW's is near it. So their growth, above all by the precursor alone, may be false or begin too cold. Any metal from the precursor by itself grows at this compound face's rates, though it would soon cover the face, so such growth may be false. In rev-vdW-DF2 NiCl2's dose is over 10,000 times its vapour pressure at 50 to 275 °C, so it would probably just condense there. The model doesn't let it, so any growth there may be false. In rev-vdW-DF2 at 400 °C more of the metal goes into Ni5Al3 than into NiAl. It counts as the film because the whole deposit is within 9 at.% of its composition. In rev-vdW-DF2 at 325 to 400 °C a dose converts or removes nearly all of the main solid in the one layer within reach, so with a deeper reach it might go on.", "rev-vdW-DF2": {"°C": [100, 150, 200, 250, 300, 350, 400], "Ni in a cycle": [0.08, 0.24, 0.97, 3.9, 4.5, 5.8, 8.5], "Al in a cycle": [0, 0, 0, 0.097, 1.9, 3.4, 6.5], "Ni from the precursor alone": [0, 0, 0.011, 0, 0.043, 0.23, 1.2], "at_125_°C_where_the_cycles_give_no_growth": {"left_on_each_nm2": {"Cl*": 8.5, "I*": 6.4, "Ni*": 0.24}, "most_limiting_step": "NiCl* → Ni* + Cl*, in the dose and purge of NiCl2. Its barrier on the bare face is 0.44 eV. Made ten times faster both ways, it raises the growth a few cycles later from 0.14 to 0.22, the most of 10 tried that pile up no residue. Over the last 20 of 200 more cycles the mean growth is 0.22 with that haste, and 0.14 without. It makes a bare adatom, which real growth may not need."}}, "r²SCAN+rVV10": {"outcomes": {"50 °C": "no growth of NiAl, with solid AlCl3 favoured", "75 to 100 °C": "no growth of NiAl, with solid NiCl2 favoured", "125 °C": "no growth of NiAl, with solid NiI2 favoured", "150 to 200 °C": "no growth of NiAl", "225 to 400 °C": "self-limited growth, off the film's composition", "425 to 450 °C": "self-limited growth, off the film's composition; a dose converts or removes nearly all of the main solid within reach, so the amounts may depend on that assumed depth", "475 to 650 °C": "self-limited growth; a dose converts or removes nearly all of the main solid within reach, so the amounts may depend on that assumed depth"}, "°C": [100, 150, 200, 250, 300, 350, 400], "Ni in a cycle": [0.016, 0.068, 0.12, 0.63, 3.3, 4.3, 4.6], "Al in a cycle": [0, 0, 0, 0, 0.062, 0.96, 1.8], "Ni from the precursor alone": [0, 0, 0.022, 0, 0, 0.0058, 0], "at_200_°C_where_the_cycles_give_no_growth": {"left_on_each_nm2": {"Cl*": 8.5, "I*": 6.4}}}, "optB88-vdW": {"outcomes": {"50 °C": "no growth of NiAl, with solid AlCl3 favoured", "75 to 100 °C": "no growth of NiAl", "125 to 350 °C": "self-limited growth, off the film's composition", "375 to 475 °C": "self-limited growth, off the film's composition; a dose converts or removes nearly all of the main solid within reach, so the amounts may depend on that assumed depth", "500 to 650 °C": "unlimited growth, off the film's composition; a dose converts or removes nearly all of the main solid within reach, so the amounts may depend on that assumed depth"}, "°C": [100, 150, 200, 250, 300, 350, 400], "Ni in a cycle": [0.099, 0.26, 0.8, 4.5, 4.6, 7.2], "Al in a cycle": [0, 0, 0, 0.013, 1.6, 1.8, 4.1], "Ni from the precursor alone": [0, 0.0053, 0, 0, 0.027, 0.13, 0.62], "still_changing_in_the_last_cycle": "100 °C", "at_100_°C_where_the_cycles_give_no_growth": {"left_on_each_nm2": {"Cl*": 8.6, "I*": 6.4, "Ni*": 0.21}}}, "RPBE": {"outcomes": {"50 to 100 °C": "no growth of NiAl", "125 to 350 °C": "self-limited growth, off the film's composition", "375 to 400 °C": "self-limited growth, off the film's composition; a dose converts or removes nearly all of the main solid within reach, so the amounts may depend on that assumed depth", "425 to 550 °C": "self-limited growth; a dose converts or removes nearly all of the main solid within reach, so the amounts may depend on that assumed depth", "575 to 650 °C": "etching; a dose converts or removes nearly all of the main solid within reach, so the amounts may depend on that assumed depth"}, "°C": [100, 150, 200, 250, 300, 350, 400], "Ni in a cycle": [0.13, 1.7, 4.1, 3.0, 3.6], "Al in a cycle": [0, 0, 0, 0.069, 0.91, 1.3, 2.3], "Ni from the precursor alone": [0, 0, 0.021, 0, -0.0073, 0, 0], "at_100_°C_where_the_cycles_give_no_growth": {"left_on_each_nm2": {"Cl*": 8.3, "I*": 4.3, "Ni*": 1.4}, "most_limiting_step": "Cl* + H* → HCl*, in the dose and purge of H2. Its barrier on the bare face is 1.06 eV. Made ten times faster both ways, it raises the growth a few cycles later from 0.13 to 0.51, the most of 6 tried that pile up no residue. Over the last 20 of 200 more cycles the mean growth is 0.51 with that haste, and 0.13 without."}}, "rev-vdW-DF2, if every adsorbate crowds every other": {"50 °C": "no growth of NiAl, with solid AlCl3 favoured", "75 to 275 °C": "no growth of NiAl", "300 to 325 °C": "self-limited growth, off the film's composition", "350 °C": "self-limited growth, off the film's composition; a dose converts or removes nearly all of the main solid within reach, so the amounts may depend on that assumed depth", "375 °C": "self-limited growth, off the film's composition", "400 °C": "self-limited growth; a dose converts or removes nearly all of the main solid within reach, so the amounts may depend on that assumed depth", "425 to 650 °C": "unlimited growth; a dose converts or removes nearly all of the main solid within reach, so the amounts may depend on that assumed depth"}, "rev-vdW-DF2, if a metal atom can join or leave the film with one halogen, as at a kink": {"50 °C": "self-limited growth, off the film's composition, with solid AlCl3 favoured", "75 to 300 °C": "self-limited growth, off the film's composition", "325 °C": "self-limited growth, off the film's composition; a dose converts or removes nearly all of the main solid within reach, so the amounts may depend on that assumed depth", "350 to 375 °C": "unlimited growth, off the film's composition; a dose converts or removes nearly all of the main solid within reach, so the amounts may depend on that assumed depth", "400 to 650 °C": "unlimited growth; a dose converts or removes nearly all of the main solid within reach, so the amounts may depend on that assumed depth"}}, "one_simulated_cycle": {"about": "Cycle 5 of rev-vdW-DF2's simulation at 400 °C, on each nm². Only the largest amounts are given.", "doses": [{"dose": "NiCl2", "gases_given_off_less_taken_up": {"NiCl2(g)": -8.4, "AlCl3(g)": 2.3, "Cl2(g)": 0.91, "[NiCl2]2(g)": -0.025}, "left_after_its_purge": {"Cl*": 8.1, "I*": 1.7, "Ni*": 1.6}, "change_in_solids": {"Ni3Al(s)": 4.2, "NiAl(s)": -3.6, "Ni(s)": 2.8, "Ni5Al3(s)": -0.97}}, {"dose": "AlI3", "gases_given_off_less_taken_up": {"I2(g)": 16, "AlI3(g)": -14, "AlClI2(g)": 3.6, "AlCl3(g)": 1.4, "I(g)": 0.34, "AlCl2I(g)": 0.17, "AlI(g)": 0.069}, "left_after_its_purge": {"I*": 4.3}, "change_in_solids": {"NiAl(s)": 7.2, "Ni3Al(s)": -4.2, "Ni(s)": -2.8, "Ni5Al3(s)": 1.9}}, {"dose": "H2", "gases_given_off_less_taken_up": {"HI(g)": 2.6, "H2(g)": -1.3}, "left_after_its_purge": {"I*": 1.7}, "change_in_solids": {}}]}, "simulated_window_up_to_400_°C": {"rev-vdW-DF2": "400 °C", "r²SCAN+rVV10": "none", "optB88-vdW": "none", "RPBE": "none", "agreement": "The functionals disagree on whether there is one.", "rev-vdW-DF2, if every adsorbate crowds every other": "400 °C", "rev-vdW-DF2, if a metal atom can join or leave the film with one halogen, as at a kink": "none", "self-limited growth, without the window's other conditions": {"rev-vdW-DF2": "150 to 400 °C", "r²SCAN+rVV10": "225 to 400 °C", "optB88-vdW": "125 to 400 °C", "RPBE": "125 to 400 °C"}}}